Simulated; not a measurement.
{"material": "amorphous SiO₂/largely crystalline HfO₂ with an oxide layer of 75% Lu and 25% Ga", "family": "dipole layers between amorphous silica and largely crystalline hafnia", "design": {"dopant": "Ga", "codopant": "Lu", "share": 75}, "added_cations_1e14_per_cm2": {"Ga": 1.81, "Lu": 5.44}, "method": "Learned potentials made this structure. NEP89 quenched the two films, and PET-MAD relaxed them, and then, with every mass set to 25 u, melted the middle of the stack at 5000 K, held it at 3200 K for 4.5 ps, cooled it to 1400 K in 9 ps and then to 100 K, and relaxed it. r²SCAN at 500 eV (PAW, Γ point, dipole correction) then relaxed it for up to 12 steps, towards 0.12 eV/Å. Atoms tagged 0 stayed where the potentials put them, and those tagged 2 moved as one body. The undoped stacks' and crystalline oxides' values were calculated beforehand in the DFT code, with the same PAW files. A threshold shift is the vacuum step of a blank, which is the same stack with a layer of HfO₂, less this stack's.", "check_against_measurements": "This method missed its check: for six elements, differences between mean shifts were 0.32 V off, where 0.25 was allowed and predicting no change gives 0.44. That supports a large change's direction, and not its size. The other quantities are unchecked. No measured shift was compared for Ga. No measured shift was compared for Lu.", "limits": "There is no silicon channel, gate metal or fixed charge, and the layer was put at the interface by hand. The potentials have no explicit long-range electrostatics. PET-MAD's energies favour large dipoles more than r²SCAN's do, so it probably exaggerates differences between layers. The slab's free faces can set its gap. The melt's height is fixed by an assumed volume for each oxide, which the added thickness mostly repeats.", "note": "This is one small glass. Its step scatters from glass to glass by 0.6 to 1.2 V, depending on the layer, so only the mean of many is a prediction. A state's shares are as the DFT code divides it among the atoms, and another division would give other shares.", "zero_of_the_shifts": "The blank only adds HfO₂ to HfO₂, which should shift nothing, yet its vacuum step lies 0.26 ± 0.05 V from that of the stack with no layer, for an unknown cause. So the zero of these shifts is unsure by about that much, and those from the blank were mostly more negative than the measured ones. This layer's mean shift is negative from the blank and positive from the stack with no layer, so the calculation doesn't show which way it moves a threshold.", "threshold_shift_of_all_cells_V": {"mean": -0.138, "standard_error": 0.07, "cells": 128, "mean_from_the_stack_with_no_layer": 0.127}, "r2SCAN": {"vacuum_step_hafnia_less_silica_eV": -0.889, "slab_gap_eV": 3.975, "highest_filled_state_shares": {"O": 0.91, "Si": 0.0, "Hf": 0.02, "Lu": 0.05, "Ga": 0.01}, "lowest_empty_state_shares": {"O": 0.49, "Si": 0.01, "Hf": 0.38, "Lu": 0.04, "Ga": 0.08}, "threshold_shift_V": -0.061, "largest_force_left_eV_per_angstrom": 0.114, "dopants": {"Ga": {"effective_coordination_number": 4.11, "oxygen_bond_angstrom": 1.879, "share_of_its_oxygens_on_Si": 0.0, "share_of_its_oxygens_on_Hf": 0.78}, "Lu": {"effective_coordination_number": 5.26, "oxygen_bond_angstrom": 2.218, "share_of_its_oxygens_on_Si": 0.42, "share_of_its_oxygens_on_Hf": 0.54}}, "Si_O_Si_bridges": 44, "oxygens_on_one_Si": 8, "O_O_bonds": 0}, "structure_from_the_learned_potentials": {"cell_angstrom": [10.5, 10.5, 29.0], "elements": "O O O O Si O O Si O O O Si O O Si O O Si O O O O O O O O O O Si O Si O Si O O Si O Si O O O O Si O Si O O Si O O Si Si Si O O Si O O O O O Si Si O Si Si O Si Si Si O O O O O O O O O O Hf Hf Hf Hf Hf O Hf O O Hf Hf O O O O O O O O Hf O O O Hf Hf O Hf O O Hf Hf O Hf O O Hf O O O O O O Hf O O Hf Hf Hf O O Hf Hf Hf O Hf O O O O O O O O O O O O Lu O Lu O O Lu O Lu Lu O O O Lu O O Ga Ga", "tags": "01000010101100001000110010110110011101110110101010101000111111100011011021212121222121112212122222112212122111122221211112211211211122221111122111111111111111111111", "positions_angstrom": [[1.927, 1.31, 7.689], [7.856, 3.682, 14.265], [3.949, 4.829, 5.918], [0.362, 1.265, 5.568], [1.901, 1.433, 6.056], [4.692, 8.739, 5.434], [6.727, 6.031, 12.806], [2.369, 4.428, 6.048], [1.208, 10.361, 9.526], [0.579, 6.617, 7.492], [0.114, 6.265, 12.246], [5.744, 5.526, 11.638], [9.398, 4.539, 7.269], [5.057, 4.369, 8.119], [8.849, 8.543, 6.114], [2.846, 0.21, 5.542], [0.861, 9.55, 11.987], [0.757, 1.27, 8.806], [10.086, 7.746, 5.392], [2.122, 8.178, 5.913], [8.803, 9.047, 12.686], [2.292, 5.482, 14.112], [7.41, 8.107, 5.481], [7.438, 3.297, 8.494], [5.598, 2.68, 10.093], [5.612, 6.641, 6.728], [4.87, 7.894, 9.528], [2.429, 8.037, 10.488], [5.364, 5.053, 6.688], [1.222, 4.184, 11.619], [4.676, 2.678, 11.404], [6.166, 9.104, 7.552], [8.04, 3.655, 7.017], [3.167, 2.775, 10.905], [0.727, 2.333, 10.009], [9.081, 8.462, 9.274], [9.86, 1.13, 8.001], [1.142, 9.064, 10.509], [4.873, 1.235, 12.093], [9.032, 4.361, 11.849], [2.357, 2.89, 5.494], [8.01, 7.821, 10.43], [9.107, 3.427, 13.27], [6.804, 4.389, 6.207], [1.626, 2.632, 11.344], [1.598, 4.3, 7.504], [4.364, 9.105, 11.842], [5.981, 8.136, 6.244], [6.761, 10.069, 11.658], [1.528, 5.65, 5.293], [5.234, 10.365, 11.317], [9.491, 1.085, 6.414], [6.145, 3.903, 9.228], [8.904, 10.156, 5.962], [3.611, 9.394, 7.74], [0.962, 7.053, 5.974], [5.184, 4.039, 12.219], [10.403, 5.182, 9.596], [0.047, 8.066, 9.787], [8.813, 9.976, 9.944], [6.418, 5.176, 10.21], [8.081, 9.296, 11.256], [3.963, 7.843, 10.882], [8.875, 8.168, 7.688], [4.966, 9.235, 8.631], [0.256, 5.11, 8.007], [4.394, 6.432, 11.547], [10.392, 4.986, 11.188], [3.306, 9.262, 6.14], [0.768, 5.704, 13.72], [5.081, 10.462, 9.688], [8.444, 2.309, 6.194], [2.489, 6.554, 23.645], [2.544, 0.026, 19.987], [2.484, 1.305, 23.648], [5.949, 0.093, 20.032], [5.986, 8.994, 23.703], [9.404, 5.723, 19.999], [4.234, 1.344, 21.693], [2.406, 7.854, 19.546], [9.487, 5.183, 22.173], [4.237, 2.598, 23.278], [0.738, 7.846, 23.275], [0.888, 1.295, 19.531], [7.735, 7.847, 23.275], [5.99, 3.348, 16.318], [0.703, 6.569, 19.446], [9.493, 0.643, 19.994], [7.736, 1.347, 21.693], [0.737, 2.596, 23.276], [2.636, 9.232, 18.128], [2.487, 8.995, 23.707], [9.806, 1.746, 15.528], [0.738, 4.068, 21.887], [0.733, 1.346, 21.691], [2.487, 3.746, 23.705], [9.485, 6.551, 23.645], [7.734, 6.597, 21.69], [6.042, 5.377, 20.0], [2.353, 3.942, 18.326], [5.985, 6.553, 23.645], [9.487, 3.742, 23.698], [1.334, 5.66, 17.801], [2.489, 10.433, 22.178], [10.378, 8.018, 16.281], [5.986, 1.304, 23.648], [5.986, 5.183, 22.174], [7.307, 8.001, 17.768], [2.478, 5.333, 20.056], [7.598, 6.647, 19.436], [4.402, 1.851, 16.065], [7.736, 9.32, 21.887], [5.987, 10.433, 22.178], [9.487, 8.991, 23.699], [5.987, 3.745, 23.702], [7.639, 1.402, 19.524], [4.234, 6.594, 21.688], [5.372, 6.174, 15.559], [10.122, 7.79, 18.265], [5.942, 0.795, 15.658], [4.179, 2.714, 17.983], [4.236, 4.068, 21.888], [4.236, 7.845, 23.275], [10.484, 4.232, 13.981], [5.908, 2.621, 19.834], [7.737, 2.598, 23.276], [5.957, 9.358, 18.364], [5.985, 3.968, 18.303], [4.237, 9.318, 21.889], [2.715, 4.075, 16.323], [4.198, 1.457, 19.614], [4.211, 6.727, 19.568], [9.488, 10.433, 22.176], [0.74, 9.319, 21.889], [2.487, 5.183, 22.175], [7.736, 4.069, 21.886], [8.316, 7.303, 15.381], [4.185, 2.927, 14.373], [1.009, 10.477, 17.911], [7.404, 0.267, 17.897], [7.823, 2.86, 18.185], [9.487, 1.301, 23.648], [0.736, 6.594, 21.691], [2.528, 2.573, 19.922], [4.223, 0.102, 17.938], [10.487, 9.747, 15.379], [1.922, 8.067, 16.569], [2.065, 3.165, 14.516], [2.348, 1.327, 15.688], [5.82, 4.366, 14.426], [0.771, 2.659, 18.1], [4.233, 5.324, 18.107], [8.611, 7.034, 13.334], [0.089, 6.85, 14.611], [3.213, 6.187, 16.272], [7.735, 1.874, 16.226], [1.479, 1.831, 12.726], [7.287, 5.502, 17.766], [4.353, 8.016, 17.835], [10.389, 0.252, 13.374], [9.247, 1.919, 12.816], [5.944, 7.921, 19.861], [6.908, 6.766, 16.413], [0.649, 0.885, 16.349]]}, "structure_after_r2SCAN": {"cell_angstrom": [10.5, 10.5, 29.0], "elements": "O O O O Si O O Si O O O Si O O Si O O Si O O O O O O O O O O Si O Si O Si O O Si O Si O O O O Si O Si O O Si O O Si Si Si O O Si O O O O O Si Si O Si Si O Si Si Si O O O O O O O O O O Hf Hf Hf Hf Hf O Hf O O Hf Hf O O O O O O O O Hf O O O Hf Hf O Hf O O Hf Hf O Hf O O Hf O O O O O O Hf O O Hf Hf Hf O O Hf Hf Hf O Hf O O O O O O O O O O O O Lu O Lu O O Lu O Lu Lu O O O Lu O O Ga Ga", "tags": "01000010101100001000110010110110011101110110101010101000111111100011011021212121222121112212122222112212122111122221211112211211211122221111122111111111111111111111", "positions_angstrom": [[1.927, 1.31, 7.689], [7.599, 3.467, 14.061], [3.949, 4.829, 5.918], [0.362, 1.265, 5.568], [1.901, 1.433, 6.056], [4.692, 8.739, 5.434], [6.624, 5.99, 12.787], [2.369, 4.428, 6.048], [1.207, 10.411, 9.604], [0.579, 6.617, 7.492], [-0.188, 6.165, 12.229], [5.663, 5.497, 11.603], [9.398, 4.539, 7.269], [5.057, 4.369, 8.119], [8.849, 8.543, 6.114], [2.846, 0.21, 5.542], [0.845, 9.44, 12.028], [0.757, 1.27, 8.806], [10.086, 7.746, 5.392], [2.122, 8.178, 5.913], [8.738, 9.125, 12.642], [1.97, 5.438, 14.099], [7.41, 8.107, 5.481], [7.438, 3.297, 8.494], [5.558, 2.657, 10.068], [5.612, 6.641, 6.728], [4.88, 7.89, 9.517], [2.427, 8.061, 10.428], [5.364, 5.053, 6.688], [1.114, 4.178, 11.629], [4.579, 2.665, 11.337], [6.166, 9.104, 7.552], [8.04, 3.655, 7.017], [3.086, 2.819, 10.807], [0.669, 2.412, 9.919], [9.054, 8.504, 9.269], [9.86, 1.13, 8.001], [1.126, 9.061, 10.523], [4.728, 1.23, 12.045], [8.909, 4.126, 11.676], [2.357, 2.89, 5.494], [7.957, 7.905, 10.414], [8.899, 3.248, 13.127], [6.804, 4.389, 6.207], [1.552, 2.649, 11.265], [1.598, 4.3, 7.504], [4.383, 9.069, 11.832], [5.981, 8.136, 6.244], [6.725, 10.183, 11.612], [1.528, 5.65, 5.293], [5.177, 10.375, 11.299], [9.491, 1.085, 6.414], [6.135, 3.88, 9.222], [8.904, 10.156, 5.962], [3.611, 9.394, 7.74], [0.962, 7.053, 5.974], [5.071, 4.022, 12.158], [10.36, 5.19, 9.579], [0.023, 8.107, 9.759], [8.795, 10.038, 9.896], [6.391, 5.157, 10.204], [8.041, 9.404, 11.21], [3.945, 7.836, 10.851], [8.875, 8.168, 7.688], [4.966, 9.235, 8.631], [0.256, 5.11, 8.007], [4.322, 6.405, 11.499], [10.24, 4.892, 11.147], [3.306, 9.262, 6.14], [0.438, 5.602, 13.706], [5.028, 10.466, 9.673], [8.444, 2.309, 6.194], [2.13, 6.313, 23.532], [2.181, -0.212, 19.884], [2.126, 1.064, 23.535], [5.594, -0.138, 19.93], [5.628, 8.753, 23.591], [9.048, 5.481, 19.892], [3.875, 1.103, 21.581], [2.076, 7.606, 19.439], [9.129, 4.942, 22.061], [3.878, 2.356, 23.165], [0.379, 7.605, 23.162], [0.556, 1.025, 19.418], [7.377, 7.606, 23.162], [5.708, 3.149, 16.202], [0.352, 6.331, 19.34], [9.147, 0.415, 19.86], [7.377, 1.106, 21.58], [0.378, 2.355, 23.163], [2.295, 8.99, 18.027], [2.129, 8.753, 23.594], [9.447, 1.563, 15.446], [0.38, 3.827, 21.774], [0.374, 1.104, 21.579], [2.129, 3.504, 23.592], [9.127, 6.31, 23.533], [7.376, 6.355, 21.578], [5.707, 5.131, 19.888], [2.045, 3.738, 18.191], [5.626, 6.312, 23.532], [9.128, 3.501, 23.586], [0.932, 5.376, 17.714], [2.131, 10.192, 22.066], [10.054, 7.936, 16.243], [5.628, 1.063, 23.535], [5.628, 4.942, 22.062], [7.012, 7.812, 17.747], [2.146, 5.088, 19.944], [7.252, 6.421, 19.356], [4.084, 1.712, 15.895], [7.378, 9.078, 21.775], [5.628, 10.192, 22.065], [9.129, 8.75, 23.586], [5.629, 3.504, 23.589], [7.285, 1.175, 19.409], [3.876, 6.353, 21.576], [5.11, 6.025, 15.469], [9.833, 7.634, 18.233], [5.576, 0.613, 15.484], [3.867, 2.486, 17.857], [3.878, 3.826, 21.775], [3.878, 7.604, 23.163], [10.214, 4.094, 13.903], [5.556, 2.391, 19.727], [7.379, 2.356, 23.163], [5.595, 9.125, 18.286], [5.666, 3.744, 18.199], [3.878, 9.076, 21.776], [2.455, 3.911, 16.211], [3.852, 1.233, 19.492], [3.861, 6.486, 19.468], [9.13, 10.191, 22.063], [0.382, 9.078, 21.776], [2.129, 4.941, 22.062], [7.378, 3.828, 21.774], [7.976, 7.35, 15.334], [3.942, 2.856, 14.222], [0.681, 10.23, 17.781], [7.005, 0.063, 17.774], [7.501, 2.64, 18.093], [9.129, 1.059, 23.535], [0.377, 6.352, 21.578], [2.161, 2.343, 19.776], [3.865, -0.138, 17.846], [10.238, 9.607, 15.326], [1.608, 7.831, 16.478], [1.836, 3.114, 14.351], [2.009, 1.238, 15.496], [5.625, 4.227, 14.353], [0.516, 2.314, 17.852], [3.894, 5.09, 18.008], [8.396, 7.128, 13.3], [-0.291, 6.694, 14.612], [2.949, 6.039, 16.155], [7.398, 1.624, 16.11], [1.386, 1.775, 12.588], [6.941, 5.312, 17.65], [4.02, 7.771, 17.724], [10.333, 0.166, 13.399], [9.138, 1.746, 12.704], [5.579, 7.686, 19.781], [6.628, 6.636, 16.334], [0.362, 0.946, 16.38]]}, "run_times": ["melt and quench of 2 cells with the learned potential PET-MAD, 64 runs (164 atoms): 2,304 to 6,166 s each on 4 vCPUs (AMD EPYC, Intel Xeon).", "r²SCAN relaxation, 128 runs (164 atoms): 111 to 1,505 s each on 16 vCPUs (AMD EPYC, Intel Xeon).", "HSE06 single point, 4 runs (164 atoms): 470 to 1,416 s each on 16 vCPUs (AMD EPYC, Intel Xeon)."]}